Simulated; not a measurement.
{"formula": "Cu5O2(AsO4)2", "space_group": "P-1", "property": "band gap and magnetic moments under pressure", "method": {"name": "r²SCAN, from cells of slightly less and more volume with the shape and atoms relaxed, at 0 K", "program": "dft", "known_error": "In our tests of r²SCAN on nine mostly stiff crystals without moments, the gap's dE/d ln V was on average 1.0 eV from the measured one and its dE/dP 7 meV per GPa, though a soft crystal's error per GPa can be many times that, and those tests say nothing of a magnet's slopes."}, "notes": ["The remaining notes are on the crystal's structure and ground state.", "r²SCAN can choose the wrong magnetic order, or give one to a crystal that really has none."], "caution": "Some of these results are doubtful; see the notes after them.", "structure": {"cell": {"a": 5.133, "b": 6.236, "c": 6.3, "alpha": 100.51, "beta": 96.12, "gamma": 95.13}, "sites": [["Cu", "1a", 0, 0, 0], ["Cu", "2i", 0.1396, 0.6632, 0.2206], ["Cu", "2i", 0.2586, 0.1238, 0.5563], ["As", "2i", 0.4088, 0.6636, 0.7716], ["O", "2i", 0.0174, 0.9424, 0.2849], ["O", "2i", 0.1962, 0.436, 0.6655], ["O", "2i", 0.2838, 0.3902, 0.1508], ["O", "2i", 0.2924, 0.8079, 0.9912], ["O", "2i", 0.4215, 0.8164, 0.5723]], "relaxed_in": "r²SCAN", "starting_structure": "a calculated one from the Materials Project"}, "values": {"gap_slope_with_pressure_meV_per_GPa": -17.6, "gap_slope_with_log_volume_eV": 1.32, "least_direct_gap_slope_with_log_volume_eV": 0.49, "log_moment_slope_with_log_volume": 0.08, "hydrostatic_bulk_modulus_GPa": 74.8}, "ground_state": {"method": "r²SCAN", "program": "dft", "energy_above_hull_meV_per_atom": 15, "band_gap_eV": 0.76, "magnetic_order": "antiferromagnetic"}, "notes_on_the_results": {"notes": ["With 2% less and more volume (steps of 0.02 in ln V), and the shape and atoms relaxed, in the same magnetic order, the pressure changes by +1.58 and −1.41 GPa, which is a bulk modulus of 74.8 GPa. Each 1% of volume changes a by 0.34%, b by 0.15% and c by 0.35%, and the angles too.", "The r²SCAN gap changes by −26 meV when squeezed and by +26 meV when stretched, so dE/d ln V is 1.32 eV and dE/dP is −17.6 meV per GPa.", "The least direct gap changes by −10 meV when squeezed and by +9 meV when stretched, so its dE/d ln V is 0.49 eV and its dE/dP is −6.6 meV per GPa.", "The integral of the spin density's size, which is 0.26 μB per atom, changes by −0.16% when squeezed and by +0.15% when stretched, so d ln m/d ln V is 0.08.", "A slope of under 1 eV in the volume is within the method's error, so even its sign is unsure.", "The remaining notes are on the crystal's structure and ground state.", "Without a U, the gap in r²SCAN of a compound with moments on an open d shell can be several times too narrow."]}, "run_times": {"this_property": ["r²SCAN relaxation in a fixed cell, 11 runs (34 atoms, 96 k-points, spin-polarised): from 48 s (1 step) to 1.7 min (6 steps) on 16 vCPUs (AMD EPYC), summing to 15 min.", "r²SCAN single point with band energies, 3 runs (34 atoms, 96 k-points, bands at 76 k-points, spin-polarised): 55 to 59 s each on 16 vCPUs (AMD EPYC), summing to 2.9 min.", "Together these used 4.8 vCPU-hours."]}}